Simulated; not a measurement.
{"formula": "K2Sr(SO4)2", "space_group": "R-3m", "property": "effective masses", "method": {"name": "r²SCAN without spin–orbit coupling or phonons, as the bare bands' conductivity masses, averaged over each edge's carriers at 300 K", "program": "The DFT code and BoltzTraP2 26.3.1", "known_error": "We have no test on bands as narrow as its holes', whose masses depend strongly on the functional, and whose real carriers often hop as small polarons, while in our tests the electrons' masses of 12 semiconductors were 8% off HSE06's."}, "notes": ["A carrier's mass is the harmonic mean over directions.", "The distance to the next band is the least at one k-point, among the states within 0.1 eV of the edge.", "The remaining notes are on the crystal's structure and ground state.", "The gap in r²SCAN is typically 20 to 30% too narrow, by our tests."], "structure": {"cell": {"a": 5.453, "c": 20.852}, "sites": [["K", "6c", 0, 0, 0.2012], ["Sr", "3a", 0, 0, 0], ["S", "6c", 0, 0, 0.4018], ["O", "6c", 0, 0, 0.3309], ["O", "18h", 0.1483, 0.8517, 0.5744]], "relaxed_in": "r²SCAN", "starting_structure": "a calculated one, made by putting other elements into a structure from the Materials Project or the Crystallography Open Database and relaxing it with the learned potential PET-OMat"}, "values": {"electron_mass_mₑ": 0.51, "electron_masses_by_direction_mₑ": {"in the ab plane": 0.51, "along c": 0.52}, "electron_density_of_states_mass_mₑ": 0.51, "effective_density_of_conduction_states_at_300_K_per_cm3": 9.1e+18, "conduction_bottom_at": "Γ", "distance_to_the_next_conduction_band_eV": 0.78, "hole_mass_mₑ": 7.5, "hole_masses_by_direction_mₑ": {"in the ab plane": 5.5, "along c": 28}, "hole_density_of_states_mass_mₑ": 9.0, "effective_density_of_valence_states_at_300_K_per_cm3": 6.8e+20, "valence_top_at": "Γ", "distance_to_the_next_valence_band_eV": 0.0}, "ground_state": {"method": "r²SCAN", "program": "dft", "energy_above_hull_meV_per_atom": 0, "magnetic_order": "none"}, "run_times": {"this_property": ["r²SCAN single point with band energies (13 atoms, 108 k-points, bands at 40 k-points): 12 s on 4 vCPUs (AMD EPYC).", "r²SCAN single point with band energies, 4 runs (13 atoms, 108 k-points): from 6 s (bands at 170 k-points) to 13 s (bands at 100 k-points) on 16 vCPUs, summing to 38 s.", "BoltzTraP2, band interpolation and Boltzmann transport (13 atoms, 7 bands, 282 irreducible k-points): 6 s on 4 vCPUs (Intel Xeon).", "Together these used 11 vCPU-minutes."]}}